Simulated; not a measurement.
{"material": "amorphous SiO₂/largely crystalline HfO₂ with an oxide layer of 50% Ag and 50% Mg", "family": "dipole layers between amorphous silica and largely crystalline hafnia", "design": {"dopant": "Mg", "codopant": "Ag", "share": 50}, "added_cations_1e14_per_cm2": {"Ag": 3.63, "Mg": 3.63}, "method": "Learned potentials made this structure. NEP89 quenched the two films, and PET-MAD relaxed them, and then, with every mass set to 25 u, melted the middle of the stack at 5000 K, held it at 3200 K for 4.5 ps, cooled it to 1400 K in 9 ps and then to 100 K, and relaxed it. r²SCAN at 500 eV (PAW, Γ point, dipole correction) then relaxed it for up to 12 steps, towards 0.12 eV/Å. Atoms tagged 0 stayed where the potentials put them, and those tagged 2 moved as one body. The undoped stacks' and crystalline oxides' values were calculated beforehand in the DFT code, with the same PAW files. A threshold shift is the vacuum step of a blank, which is the same stack with a layer of HfO₂, less this stack's.", "check_against_measurements": "This method missed its check: for six elements, differences between mean shifts were 0.32 V off, where 0.25 was allowed and predicting no change gives 0.44. That supports a large change's direction, and not its size. The other quantities are unchecked. No measured shift was compared for Ag.", "limits": "There is no silicon channel, gate metal or fixed charge, and the layer was put at the interface by hand. The potentials have no explicit long-range electrostatics. PET-MAD's energies favour large dipoles more than r²SCAN's do, so it probably exaggerates differences between layers. The slab's free faces can set its gap. The melt's height is fixed by an assumed volume for each oxide, which the added thickness mostly repeats.", "note": "This is one small glass. Its step scatters from glass to glass by 0.6 to 1.2 V, depending on the layer, so only the mean of many is a prediction. A state's shares are as the DFT code divides it among the atoms, and another division would give other shares.", "zero_of_the_shifts": "The blank only adds HfO₂ to HfO₂, which should shift nothing, yet its vacuum step lies 0.26 ± 0.05 V from that of the stack with no layer, for an unknown cause. So the zero of these shifts is unsure by about that much, and those from the blank were mostly more negative than the measured ones.", "threshold_shift_of_all_cells_V": {"mean": -0.776, "standard_error": 0.081, "cells": 123, "mean_from_the_stack_with_no_layer": -0.506}, "r2SCAN": {"vacuum_step_hafnia_less_silica_eV": -0.449, "slab_gap_eV": 2.22, "highest_filled_state_shares": {"O": 0.39, "Si": 0.02, "Hf": 0.01, "Ag": 0.58, "Mg": 0.0}, "lowest_empty_state_shares": {"O": 0.39, "Si": 0.04, "Hf": 0.02, "Ag": 0.49, "Mg": 0.06}, "threshold_shift_V": -0.325, "largest_force_left_eV_per_angstrom": 0.076, "dopants": {"Ag": {"effective_coordination_number": 2.87, "oxygen_bond_angstrom": 2.276, "share_of_its_oxygens_on_Si": 0.73, "share_of_its_oxygens_on_Hf": 0.45}, "Mg": {"effective_coordination_number": 4.05, "oxygen_bond_angstrom": 2.024, "share_of_its_oxygens_on_Si": 0.69, "share_of_its_oxygens_on_Hf": 0.56}}, "Si_O_Si_bridges": 41, "oxygens_on_one_Si": 14, "O_O_bonds": 0}, "structure_from_the_learned_potentials": {"cell_angstrom": [10.5, 10.5, 28.0], "elements": "O O O O O O Si O O O O Si O Si O O O O O O Si Si O O O Si O O Si Si O O Si O O O Si Si O O O Si O Si O Si O O O O O Si Si Si O O Si Si O Si O Si O Si O O O Si O O O Si O O O Hf O O O Hf Hf Hf O O O Hf Hf O O O O O O O O O O O Hf O O Hf O Hf O Hf O O Hf Hf O O Hf O O Hf Hf Hf O O O O O Hf Hf Hf O O O O O O Hf O O O Hf Hf O O Hf Hf O O O Ag O Ag O O Mg Ag Mg Ag Mg O Mg O", "tags": "10001101011011010100010001101011110100110100101110011000110110110010001012112222121121221212222111111221211221212112211222212111121221121112221211111111111111", "positions_angstrom": [[0.746, 8.493, 12.415], [0.661, 9.747, 8.006], [6.392, 0.08, 5.741], [7.056, 6.276, 7.631], [9.248, 10.14, 11.472], [6.637, 4.631, 9.705], [3.548, 4.322, 8.253], [6.438, 3.456, 14.466], [1.014, 5.761, 5.383], [2.208, 8.332, 9.561], [3.757, 9.393, 11.533], [2.032, 4.522, 5.682], [5.062, 5.218, 11.644], [6.196, 8.642, 9.625], [0.21, 8.219, 5.888], [8.683, 2.014, 9.261], [8.786, 9.761, 6.731], [3.615, 5.36, 9.449], [6.623, 9.384, 8.156], [3.448, 2.837, 8.9], [7.683, 5.137, 8.562], [3.51, 8.185, 10.517], [4.848, 4.446, 7.284], [6.923, 8.059, 5.806], [3.56, 4.6, 5.03], [10.263, 6.428, 9.441], [2.551, 4.276, 11.659], [0.083, 6.417, 7.795], [1.764, 9.805, 9.139], [8.781, 2.547, 7.756], [6.713, 7.205, 10.336], [3.196, 6.901, 11.447], [2.213, 1.663, 15.769], [3.589, 2.161, 15.024], [0.452, 0.403, 5.628], [0.894, 2.126, 14.824], [10.4, 6.648, 6.184], [6.131, 1.59, 6.309], [10.128, 7.93, 10.084], [1.802, 8.17, 15.015], [1.228, 3.154, 5.233], [10.427, 9.121, 11.157], [7.602, 1.926, 6.868], [0.953, 1.858, 6.194], [0.409, 4.362, 13.105], [5.069, 4.354, 5.677], [8.805, 5.766, 9.554], [4.66, 8.16, 9.392], [0.661, 5.505, 10.469], [2.431, 1.623, 6.804], [10.278, 2.245, 7.248], [0.206, 3.639, 14.573], [0.907, 4.246, 11.531], [3.51, 1.493, 7.996], [5.62, 2.829, 5.357], [5.017, 1.381, 7.462], [3.964, 9.798, 13.095], [6.546, 5.716, 10.973], [8.871, 6.285, 5.698], [3.546, 5.387, 11.061], [0.203, 2.906, 11.047], [7.275, 6.494, 6.039], [7.357, 5.459, 12.332], [1.26, 9.184, 13.803], [2.263, 4.556, 7.294], [8.531, 4.134, 7.624], [6.384, 9.757, 10.725], [10.399, 9.663, 6.561], [6.222, 5.468, 5.284], [3.064, 0.186, 8.805], [0.918, 10.329, 10.43], [7.186, 9.444, 6.62], [7.835, 9.064, 18.659], [4.037, 10.284, 22.957], [5.269, 7.978, 16.816], [9.302, 7.618, 18.806], [9.273, 2.637, 20.956], [7.533, 7.844, 22.912], [7.539, 10.286, 22.96], [5.784, 3.885, 22.54], [5.768, 1.812, 18.705], [7.536, 1.226, 21.435], [9.298, 10.199, 16.593], [8.991, 2.095, 17.324], [4.034, 2.591, 22.907], [0.504, 9.206, 16.501], [4.039, 6.471, 21.434], [9.286, 0.107, 21.146], [4.383, 8.547, 14.048], [4.033, 5.034, 22.965], [0.052, 9.254, 18.574], [2.279, 2.631, 20.955], [0.539, 5.031, 22.97], [9.281, 7.885, 20.954], [5.788, 0.108, 21.143], [7.475, 6.568, 19.25], [7.578, 1.187, 19.395], [4.247, 5.631, 14.7], [2.676, 3.012, 18.931], [10.169, 7.319, 16.902], [0.157, 1.493, 19.269], [5.788, 9.136, 22.532], [5.782, 2.634, 20.952], [5.945, 5.243, 18.601], [7.534, 5.036, 22.969], [9.488, 3.257, 18.894], [5.468, 10.317, 18.334], [0.529, 2.589, 22.91], [9.283, 3.886, 22.544], [5.851, 8.46, 18.743], [5.788, 5.355, 21.15], [3.845, 1.437, 19.351], [7.536, 6.474, 21.44], [4.462, 3.819, 18.637], [0.891, 4.049, 18.795], [2.29, 9.133, 22.533], [0.54, 6.468, 21.437], [9.154, 0.262, 18.495], [1.013, 4.607, 15.568], [2.295, 7.88, 20.948], [7.528, 2.593, 22.913], [4.043, 7.842, 22.905], [9.287, 5.359, 21.157], [3.785, 7.326, 15.577], [4.036, 1.222, 21.432], [0.714, 5.614, 17.402], [9.305, 4.697, 17.368], [7.392, 0.691, 14.734], [2.627, 6.12, 16.847], [0.544, 7.839, 22.904], [2.357, 2.756, 16.991], [2.287, 5.353, 21.147], [9.287, 9.138, 22.537], [4.982, 0.524, 13.267], [0.376, 6.486, 19.291], [0.537, 10.28, 22.963], [7.683, 3.651, 16.424], [5.637, 1.725, 14.784], [6.122, 2.18, 16.755], [2.284, 0.105, 21.144], [0.535, 1.221, 21.437], [2.285, 3.885, 22.54], [0.004, 9.876, 14.533], [5.788, 7.884, 20.948], [4.657, 6.702, 19.157], [8.638, 3.675, 12.015], [2.44, 10.254, 13.513], [6.818, 1.197, 10.006], [6.465, 5.196, 16.71], [7.3, 3.637, 18.69], [5.814, 5.082, 13.628], [6.545, 9.514, 15.838], [3.068, 4.381, 15.738], [7.375, 10.153, 12.736], [9.944, 1.257, 10.522], [9.145, 3.273, 14.843], [9.32, 1.041, 15.158], [1.915, 0.214, 16.396]]}, "structure_after_r2SCAN": {"cell_angstrom": [10.5, 10.5, 28.0], "elements": "O O O O O O Si O O O O Si O Si O O O O O O Si Si O O O Si O O Si Si O O Si O O O Si Si O O O Si O Si O Si O O O O O Si Si Si O O Si Si O Si O Si O Si O O O Si O O O Si O O O Hf O O O Hf Hf Hf O O O Hf Hf O O O O O O O O O O O Hf O O Hf O Hf O Hf O O Hf Hf O O Hf O O Hf Hf Hf O O O O O Hf Hf Hf O O O O O O Hf O O O Hf Hf O O Hf Hf O O O Ag O Ag O O Mg Ag Mg Ag Mg O Mg O", "tags": "10001101011011010100010001101011110100110100101110011000110110110010001012112222121121221212222111111221211221212112211222212111121221121112221211111111111111", "positions_angstrom": [[0.677, 8.699, 12.399], [0.661, 9.747, 8.006], [6.392, 0.08, 5.741], [7.056, 6.276, 7.631], [9.176, 10.263, 11.388], [6.652, 4.662, 9.73], [3.548, 4.322, 8.253], [6.374, 3.9, 14.232], [1.014, 5.761, 5.383], [2.156, 8.366, 9.576], [3.673, 9.595, 11.421], [2.032, 4.522, 5.682], [5.062, 5.331, 11.612], [6.16, 8.701, 9.609], [0.21, 8.219, 5.888], [8.682, 2.041, 9.264], [8.786, 9.761, 6.731], [3.618, 5.396, 9.424], [6.623, 9.384, 8.156], [3.448, 2.837, 8.9], [7.683, 5.137, 8.562], [3.482, 8.3, 10.508], [4.848, 4.446, 7.284], [6.923, 8.059, 5.806], [3.56, 4.6, 5.03], [10.235, 6.509, 9.411], [2.533, 4.399, 11.645], [0.083, 6.417, 7.795], [1.744, 9.843, 9.145], [8.781, 2.547, 7.756], [6.695, 7.26, 10.217], [3.226, 7.012, 11.444], [2.127, 2.195, 15.593], [3.505, 2.597, 14.828], [0.452, 0.403, 5.628], [0.809, 2.647, 14.648], [10.4, 6.648, 6.184], [6.131, 1.59, 6.309], [10.061, 8.006, 10.063], [1.73, 8.703, 14.951], [1.228, 3.154, 5.233], [10.346, 9.23, 11.106], [7.602, 1.926, 6.868], [0.953, 1.858, 6.194], [0.31, 4.807, 12.939], [5.069, 4.354, 5.677], [8.804, 5.797, 9.543], [4.616, 8.25, 9.376], [0.719, 5.621, 10.35], [2.431, 1.623, 6.804], [10.278, 2.245, 7.248], [0.108, 4.144, 14.415], [0.892, 4.423, 11.462], [3.51, 1.493, 7.996], [5.62, 2.829, 5.357], [5.017, 1.381, 7.462], [3.863, 10.215, 12.914], [6.542, 5.819, 10.937], [8.871, 6.285, 5.698], [3.546, 5.49, 11.036], [0.158, 3.064, 11.094], [7.275, 6.494, 6.039], [7.351, 5.754, 12.309], [1.169, 9.6, 13.671], [2.263, 4.556, 7.294], [8.531, 4.134, 7.624], [6.333, 9.798, 10.73], [10.399, 9.663, 6.561], [6.222, 5.468, 5.284], [3.064, 0.186, 8.805], [0.874, 10.417, 10.39], [7.186, 9.444, 6.62], [7.68, 9.757, 18.455], [3.862, 10.99, 22.71], [5.21, 8.497, 16.659], [9.115, 8.271, 18.565], [9.098, 3.344, 20.709], [7.358, 8.55, 22.665], [7.364, 10.993, 22.713], [5.609, 4.591, 22.293], [5.598, 2.476, 18.45], [7.36, 1.933, 21.188], [9.213, 10.849, 16.389], [8.825, 2.735, 17.111], [3.859, 3.297, 22.66], [0.388, 9.813, 16.351], [3.864, 7.178, 21.187], [9.111, 0.814, 20.899], [4.294, 9.039, 13.946], [3.858, 5.741, 22.718], [-0.111, 9.9, 18.383], [2.104, 3.337, 20.708], [0.364, 5.737, 22.723], [9.106, 8.591, 20.707], [5.613, 0.814, 20.896], [7.285, 7.251, 18.981], [7.421, 1.895, 19.15], [4.102, 6.154, 14.552], [2.526, 3.712, 18.695], [9.982, 7.961, 16.679], [-0.011, 2.173, 19.04], [5.613, 9.842, 22.285], [5.607, 3.341, 20.705], [5.768, 5.947, 18.252], [7.359, 5.742, 22.722], [9.306, 3.916, 18.655], [5.294, 10.974, 18.089], [0.354, 3.295, 22.663], [9.108, 4.592, 22.297], [5.701, 9.145, 18.562], [5.612, 6.062, 20.903], [3.675, 2.136, 19.109], [7.361, 7.181, 21.193], [4.313, 4.498, 18.311], [0.72, 4.698, 18.537], [2.115, 9.839, 22.286], [0.365, 7.175, 21.19], [9.0, 0.923, 18.285], [0.859, 5.168, 15.386], [2.12, 8.586, 20.701], [7.353, 3.299, 22.666], [3.868, 8.548, 22.658], [9.112, 6.065, 20.911], [3.68, 7.842, 15.456], [3.861, 1.928, 21.185], [0.52, 6.251, 17.174], [9.13, 5.327, 17.107], [7.287, 1.175, 14.518], [2.479, 6.66, 16.699], [0.369, 8.546, 22.657], [2.239, 3.338, 16.767], [2.112, 6.059, 20.9], [9.112, 9.844, 22.291], [4.854, 0.974, 13.012], [0.18, 7.137, 19.054], [0.362, 10.986, 22.716], [7.526, 4.213, 16.179], [5.528, 2.196, 14.542], [5.992, 2.731, 16.5], [2.109, 0.811, 20.897], [0.36, 1.927, 21.19], [2.11, 4.591, 22.293], [-0.084, 10.367, 14.332], [5.614, 8.59, 20.701], [4.472, 7.36, 18.938], [8.485, 3.799, 12.152], [2.321, 10.663, 13.266], [6.845, 1.256, 10.1], [6.312, 5.791, 16.349], [7.092, 4.319, 18.397], [5.752, 5.605, 13.611], [6.502, 9.95, 15.597], [2.913, 4.952, 15.6], [7.298, 10.419, 12.673], [9.967, 1.392, 10.547], [9.042, 3.757, 14.629], [9.217, 1.573, 14.899], [1.838, 0.76, 16.234]]}, "run_times": ["melt and quench of 2 cells with the learned potential PET-MAD, 64 runs (158 atoms): 2,712 to 5,168 s each on 4 vCPUs (AMD EPYC, Intel Xeon).", "r²SCAN relaxation, 124 runs (158 atoms): 103 to 993 s each on 16 vCPUs (AMD EPYC, Intel Xeon).", "HSE06 single point, 3 runs (158 atoms): 887 to 1,082 s each on 16 vCPUs (Intel Xeon)."]}